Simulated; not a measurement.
{"formula": "Rb2AgSrCl5", "space_group": "Cmc2_1", "property": "spin–orbit splittings at the band edges", "method": {"name": "r²SCAN with spin–orbit coupling", "program": "dft", "known_error": "In our tests on 11 semiconductors with no atom heavier than tellurium, r²SCAN's split-off energies were typically 5% under the measured ones (in Carrier and Wei, arXiv:cond-mat/0403409), while its gaps are usually too narrow, and its spin splittings have had only one test against measurement (Sakano et al., arXiv:1205.3005)."}, "notes": ["The bands, and so the gap, were made self-consistent with spin–orbit coupling, with no atom moved.", "Coordinates of k are in the reciprocal axes of the conventional cell.", "The remaining notes are on the crystal's structure and ground state.", "r²SCAN+rVV10 puts Cu's and Ag's filled d levels too high, so such a compound's gap is typically 1 to 2 eV too narrow, and can close."], "structure": {"cell": {"a": 4.352, "b": 18.347, "c": 13.183}, "sites": [["Rb", "4a", 0, 0.1105, 0], ["Rb", "4a", 0, 0.1258, 0.3825], ["Ag", "4a", 0, 0.4875, 0.2216], ["Sr", "4a", 0, 0.2037, 0.6824], ["Cl", "4a", 0, 0.05, 0.6341], ["Cl", "4a", 0, 0.2891, 0.0373], ["Cl", "4a", 0, 0.3054, 0.3266], ["Cl", "4a", 0, 0.3602, 0.6882], ["Cl", "4a", 0, 0.4996, 0.9107]], "relaxed_in": "r²SCAN+rVV10", "starting_structure": "a calculated one from the Alexandria database"}, "values": {"r²SCAN_gap_without_the_coupling_eV": 3.63, "r²SCAN_gap_with_the_coupling_eV": 3.57, "valence_top_at": "near k = (0.03, 0.03, 0)", "conduction_bottom_at": "Γ", "valence_spin_splitting_meV": 31, "valence_spin_splitting_coefficient_α_eV_Å": 0.39, "conduction_spin_splitting_meV": 0, "conduction_spin_splitting_coefficient_α_eV_Å": "under 0.05"}, "ground_state": {"method": "r²SCAN+rVV10", "program": "dft", "energy_above_hull_meV_per_atom": 22, "magnetic_order": "none"}, "notes_on_the_results": {"notes": ["Without the coupling, neither edge is a threefold level that lies clear of the other bands, so no split-off energy is given.", "Spins at the valence edge: the band's two branches lie 31 meV apart. The edge lies 0.041 Å⁻¹ from Γ, where time reversal makes them meet, and 7.6 meV higher than the band there. Near Γ they part by 2αk, with a linear coefficient α of 0.39 eV Å along [1 0 0] and next to nothing across it. The spins keep mostly to one axis, along [0 1 0]. Their component along it makes up 100% of their squared length, with each direction of k weighted by its splitting squared. Rashba's pattern makes up 50% of the spins' squared length, with the same weights.", "Spins at the conduction edge: the band's two branches lie within 1 meV of each other. Near Γ they have no splitting that is linear in k, or one with a coefficient under 0.05 eV Å."]}, "run_times": {"this_property": ["r²SCAN single point, 2 runs (18 atoms): 24 s (20 k-points) and 59 s (80 k-points) on 4 vCPUs (Intel Xeon).", "r²SCAN single point with band energies (18 atoms, 20 k-points, bands at 48 k-points): 25 s on 16 vCPUs (Intel Xeon).", "r²SCAN single point with band energies (18 atoms, 20 k-points, bands at 4 k-points): 26 s on 4 vCPUs (Intel Xeon).", "r²SCAN+SOC single point with band energies (18 atoms, 20 k-points, with a search for the band edges over many further k-points): 3.8 min on 16 vCPUs (Intel Xeon).", "Together these used 75 vCPU-minutes."]}}